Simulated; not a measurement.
{"formula": "CaPd4ZnAl2", "space_group": "R-3m", "property": "plasma frequency and Fermi velocity", "method": {"name": "r²SCAN", "program": "The DFT code and BoltzTraP2 26.3.1", "known_error": "In our tests on 28 metals, its plasma frequencies missed the measured ones by 13% in the median and were mostly too high, most of all in the magnets Fe and FeSn, at 1.7 and 2.6 times the measured."}, "notes": ["BoltzTraP2 interpolated the bands from 438 irreducible k-points. The sums over the Fermi surface are at 300 K, without spin–orbit coupling. The plasma frequency is Drude's, unscreened. All electrons are taken to have one mean free path λ, which isn't calculated. Correlations that make electrons heavier are left out."], "structure": {"cell": {"a": 4.294, "c": 25.281}, "sites": [["Ca", "3a", 0, 0, 0], ["Pd", "6c", 0, 0, 0.1306], ["Pd", "6c", 0, 0, 0.4026], ["Zn", "3b", 0, 0, 0.5], ["Al", "6c", 0, 0, 0.2371]], "relaxed_in": "r²SCAN", "starting_structure": "a calculated one from the Alexandria database"}, "values": {"plasma_frequency_eV": 5.55, "rms_fermi_velocity_1e5_m_per_s": 7.32, "resistivity_times_mean_free_path_1e-16_ohm_m2": 12.7, "lowest_plasma_frequency_eV": 4.47, "highest_plasma_frequency_eV": 6.02, "resistivity_times_mean_free_path_along_best_axis_1e-16_ohm_m2": 11.0, "resistivity_times_mean_free_path_along_worst_axis_1e-16_ohm_m2": 18.7}, "ground_state": {"method": "r²SCAN", "program": "dft", "energy_above_hull_meV_per_atom": 72, "magnetic_order": "none"}, "notes_on_the_results": {"notes": ["The plasma frequency is 6.02 eV in the ab plane and 4.47 along c, with a root mean square of 5.55. On their own k-mesh, these sums have 0.37 states per eV and atom at the Fermi level.", "The resistivity times λ is 11.0 × 10⁻¹⁶ Ω m² in the ab plane and 18.7 along c, with a harmonic mean of 12.7."]}, "run_times": {"this_property": ["r²SCAN single point with band energies (8 atoms, 392 k-points, bands at 66 k-points): 20 s on 4 vCPUs (Intel Xeon).", "r²SCAN single point with band energies, 4 runs (8 atoms, 392 k-points): from 5 s (bands at 169 k-points) to 19 s (bands at 320 k-points) on 16 vCPUs, summing to 38 s.", "BoltzTraP2, band interpolation and Boltzmann transport, 3 runs (8 atoms, 4 bands): from 12 s (169 irreducible k-points) to 17 s (438 irreducible k-points) on 4 vCPUs (Intel Xeon), summing to 43 s.", "Together these used 14 vCPU-minutes."]}}